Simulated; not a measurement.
{"formula": "Fe6GaB2", "space_group": "Immm", "property": "magnetic ground state among collinear orders", "method": {"name": "r²SCAN", "program": "dft", "known_error": "On metals of V to Ni other than oxides and halides in our tests, it told rightly whether a magnet has a net moment or is an antiferromagnet in 82 of 96, made strong magnets' net moments 14% too large on average, and gave moments to 13 of 22 that have no magnetic order. Its competing phases and elements may have used any of our builds. Put on one zero, their energies agreed within 0.13 meV per atom in nine of ten, but about one magnetic run in fifty ended in another state."}, "notes": ["The moments are spins alone, and a site's is that within a sphere whose radius is about 0.4 of its atom's shortest bond.", "A label such as Fe1 counts that element's sites, in the structure's order.", "Moments that are too large can reverse the polarisation's sign, as they do in iron.", "r²SCAN puts the magnetic metals Cr, Fe and Co too low in energy beside many of their compounds, so one that has been made can seem unstable, most of all where that element is among its competing phases.", "In our tests r²SCAN made most magnetic metals' net moments too large, a few by over half. A weak moment can be several times too large, and even a large one may not be real."], "caution": "Some of these results are doubtful; see the notes after them.", "structure": {"cell": {"a": 6.694, "b": 7.172, "c": 7.781}, "sites": [["Fe", "8l", 0, 0.2212, 0.2464], ["Fe", "8m", 0.2995, 0, 0.318], ["Fe", "8n", 0.2904, 0.2009, 0], ["Ga", "2a", 0, 0, 0], ["Ga", "2c", 0.5, 0.5, 0], ["B", "4g", 0, 0.3676, 0], ["B", "4j", 0.5, 0, 0.1113]], "relaxed_in": "r²SCAN", "starting_structure": "a calculated one from the Alexandria database"}, "values": {"magnetic_order": "ferromagnetic", "kind_of_order_is_decided_in_this_method": true, "net_moment_μB_per_formula_unit": 14.38, "magnetisation_T": 1.79, "site_moments_μB": {"Fe1": 2.64, "Fe2": 2.4, "Fe3": 2.44, "Ga1": -0.09, "Ga2": -0.11, "B1": -0.15, "B2": -0.1}, "spin_polarisation_at_fermi_level_percent": -34, "list_of_orders": [{"order": "parallel spins", "energy_meV_per_magnetic_atom": 0}, {"order": "spins opposed in half of the Fe1–Fe2 pairs at 2.46 Å, none of the Fe1–Fe3 pairs at 2.48 Å, half of the Fe1–Fe2 pairs at 2.62 Å and half of the Fe2–Fe3 pairs at 2.86 Å", "energy_meV_per_magnetic_atom": 131}, {"order": "spins opposed in none of the Fe1–Fe2 pairs at 2.46 Å, half of the Fe1–Fe3 pairs at 2.48 Å, none of the Fe1–Fe2 pairs at 2.62 Å and half of the Fe2–Fe3 pairs at 2.86 Å", "energy_meV_per_magnetic_atom": 135}, {"order": "spins opposed in all of the Fe1–Fe2 pairs at 2.46 Å, none of the Fe1–Fe3 pairs at 2.48 Å, none of the Fe1–Fe2 pairs at 2.62 Å and all of the Fe2–Fe3 pairs at 2.86 Å", "energy_meV_per_magnetic_atom": 166}]}, "ground_state": {"method": "r²SCAN", "program": "dft", "energy_above_hull_meV_per_atom": 77}, "notes_on_the_results": {"notes": ["By their coarse meshes of k-points, the list's energies can be several meV off.", "The polarisation is averaged over about 0.1 eV, and is negative since it favours the minority spin.", "This is the lowest state found from 29 collinear starts. The list's distances and energies, per Fe, are from rougher runs with fewer k-points, on the structure relaxed from parallel spins. With the two compared states relaxed and with the full k-points, the best other state lies 109 meV per Fe higher. The list leaves out further states, from +171 up."]}}